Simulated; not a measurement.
{"series": "Ions by the loss of X from Pt(acac)X, in the gas", "what_changes": "the ligand X", "about": "These values are gathered from the members' own records, and the series may have further members that aren't given here. A pair of members is compared in the methods that have both. The methods disagree on it if two put it in opposite orders, each by more than any stated margin, and it's otherwise too close to tell if one is within that margin. Signs are counted likewise. A percentage is null where the mean size is within the margin. Agreement between methods doesn't show that they're right.", "quantities": [{"quantity": "the threshold at 0 K of dissociative attachment, with the electron on what is lost, in eV", "methods_and_checks": ["A threshold is the least energy that an electron has to bring for the parts at rest, with no barrier or resonance calculated, and a negative one means that the step gives out energy. Single points in PySCF, in a triple-zeta basis with diffuse functions (quadruple zeta for CCSD(T)), on ωB97X-D3(BJ) structures, with a shared spin–orbit shift and, unless the value is vertical, zero-point energy. A member may never have been made. Each ion has the lowest form that any start reached. Other isomers weren't searched for, and may lie lower. Thresholds of attachment aren't checked against measurements."], "members": [{"member": "e⁻ + PtF(acac) → Pt(acac) + F⁻ (X = F)", "ωB97M-V": 1.08, "PBE0-D3(BJ)": 1.19, "r²SCAN-D4": 1.39, "B2GP-PLYP-D3(BJ)": 1.05}, {"member": "e⁻ + Pt(NH2)(acac) → Pt(acac) + NH2⁻ (X = NH2, amido)", "ωB97M-V": 2.83, "PBE0-D3(BJ)": 3.06, "r²SCAN-D4": 3.23, "B2GP-PLYP-D3(BJ)": 3.02}, {"member": "e⁻ + Pt(OH)(acac) → Pt(acac) + OH⁻ (X = OH, hydroxo)", "ωB97M-V": 1.84, "PBE0-D3(BJ)": 2.0, "r²SCAN-D4": 2.17, "B2GP-PLYP-D3(BJ)": 1.87}, {"member": "e⁻ + Pt(acac)2 → Pt(acac) + acac⁻ (X = acac, acetylacetonato)", "ωB97M-V": 2.03, "PBE0-D3(BJ)": 2.15, "r²SCAN-D4": 2.33, "B2GP-PLYP-D3(BJ)": 2.22}], "agreement": {"margin": 0.05, "all methods": {"on_each_member's_sign": {"agree": 4, "disagree": 0}, "on_each_pair's_order": {"agree": 6, "disagree": 0}}, "PBE0-D3(BJ) against ωB97M-V": {"on_each_member's_sign": {"agree": 4, "disagree": 0}, "on_each_pair's_order": {"agree": 6, "disagree": 0}, "mean_difference": 0.155, "mean_absolute_difference_as_percent_of_the_mean_size": 8.0, "mean_absolute_difference_in_changes_between_members_as_percent_of_their_mean_size": 7.4}, "r²SCAN-D4 against ωB97M-V": {"on_each_member's_sign": {"agree": 4, "disagree": 0}, "on_each_pair's_order": {"agree": 6, "disagree": 0}, "mean_difference": 0.335, "mean_absolute_difference_as_percent_of_the_mean_size": 17.2, "mean_absolute_difference_in_changes_between_members_as_percent_of_their_mean_size": 5.9}, "B2GP-PLYP-D3(BJ) against ωB97M-V": {"on_each_member's_sign": {"agree": 4, "disagree": 0}, "on_each_pair's_order": {"agree": 6, "disagree": 0}, "mean_difference": 0.095, "mean_absolute_difference_as_percent_of_the_mean_size": 5.7, "mean_absolute_difference_in_changes_between_members_as_percent_of_their_mean_size": 15.1}}}, {"quantity": "the threshold at 0 K of dissociative ionisation, in eV", "methods_and_checks": ["A threshold is the least energy that an electron has to bring for the parts at rest, with no barrier or resonance calculated, and a negative one means that the step gives out energy. Single points in PySCF, in a triple-zeta basis with diffuse functions (quadruple zeta for CCSD(T)), on ωB97X-D3(BJ) structures, with a shared spin–orbit shift and, unless the value is vertical, zero-point energy. A member may never have been made. Each ion has the lowest form that any start reached. Other isomers weren't searched for, and may lie lower. The check that follows covers only the members that are marked as within it. On 16 measured thresholds of dissociative ionisation (of halomethanes, three hydrides and three carbonyls), ωB97M-V is off by a mean of 0.25 eV (2.1%), which passes the limit of 3% that was set beforehand, as do its trends."], "members": [{"member": "e⁻ + PtF(acac) → Pt(acac)⁺ + F + 2 e⁻ (X = F)", "ωB97M-V": 11.47, "PBE0-D3(BJ)": 11.34, "r²SCAN-D4": 11.5, "B2GP-PLYP-D3(BJ)": 11.39}, {"member": "e⁻ + Pt(NH2)(acac) → Pt(acac)⁺ + NH2 + 2 e⁻ (X = NH2, amido)", "ωB97M-V": 10.56, "PBE0-D3(BJ)": 10.54, "r²SCAN-D4": 10.58, "B2GP-PLYP-D3(BJ)": 10.66}, {"member": "e⁻ + Pt(OH)(acac) → Pt(acac)⁺ + OH + 2 e⁻ (X = OH, hydroxo)", "ωB97M-V": 10.6, "PBE0-D3(BJ)": 10.51, "r²SCAN-D4": 10.6, "B2GP-PLYP-D3(BJ)": 10.59}, {"member": "e⁻ + Pt(acac)2 → Pt(acac)⁺ + acac + 2 e⁻ (X = acac, acetylacetonato)", "ωB97M-V": 11.8, "PBE0-D3(BJ)": 11.77, "r²SCAN-D4": 11.86, "B2GP-PLYP-D3(BJ)": 12.02}], "agreement": {"margin": 0.05, "all methods": {"on_each_member's_sign": {"agree": 4, "disagree": 0}, "on_each_pair's_order": {"agree": 5, "disagree": 0, "too_close_to_tell": 1}}, "PBE0-D3(BJ) against ωB97M-V": {"on_each_member's_sign": {"agree": 4, "disagree": 0}, "on_each_pair's_order": {"agree": 5, "disagree": 0, "too_close_to_tell": 1}, "mean_difference": -0.0675, "mean_absolute_difference_as_percent_of_the_mean_size": 0.6, "mean_absolute_difference_in_changes_between_members_as_percent_of_their_mean_size": 8.5}, "r²SCAN-D4 against ωB97M-V": {"on_each_member's_sign": {"agree": 4, "disagree": 0}, "on_each_pair's_order": {"agree": 5, "disagree": 0, "too_close_to_tell": 1}, "mean_difference": 0.0275, "mean_absolute_difference_as_percent_of_the_mean_size": 0.2, "mean_absolute_difference_in_changes_between_members_as_percent_of_their_mean_size": 4.1}, "B2GP-PLYP-D3(BJ) against ωB97M-V": {"on_each_member's_sign": {"agree": 4, "disagree": 0}, "on_each_pair's_order": {"agree": 5, "disagree": 0, "too_close_to_tell": 1}, "mean_difference": 0.0575, "mean_absolute_difference_as_percent_of_the_mean_size": 0.9, "mean_absolute_difference_in_changes_between_members_as_percent_of_their_mean_size": 22.0}}}, {"quantity": "the threshold at 0 K of dissociative attachment, with the electron on what remains, in eV", "methods_and_checks": ["A threshold is the least energy that an electron has to bring for the parts at rest, with no barrier or resonance calculated, and a negative one means that the step gives out energy. Single points in PySCF, in a triple-zeta basis with diffuse functions (quadruple zeta for CCSD(T)), on ωB97X-D3(BJ) structures, with a shared spin–orbit shift and, unless the value is vertical, zero-point energy. A member may never have been made. Each ion has the lowest form that any start reached. Other isomers weren't searched for, and may lie lower. Thresholds of attachment aren't checked against measurements."], "members": [{"member": "e⁻ + PtF(acac) → Pt(acac)⁻ + F (X = F)", "ωB97M-V": 3.33, "PBE0-D3(BJ)": 3.26, "r²SCAN-D4": 3.34, "B2GP-PLYP-D3(BJ)": 3.22}, {"member": "e⁻ + Pt(NH2)(acac) → Pt(acac)⁻ + NH2 (X = NH2, amido)", "ωB97M-V": 2.41, "PBE0-D3(BJ)": 2.45, "r²SCAN-D4": 2.43, "B2GP-PLYP-D3(BJ)": 2.49}, {"member": "e⁻ + Pt(OH)(acac) → Pt(acac)⁻ + OH (X = OH, hydroxo)", "ωB97M-V": 2.46, "PBE0-D3(BJ)": 2.43, "r²SCAN-D4": 2.45, "B2GP-PLYP-D3(BJ)": 2.43}, {"member": "e⁻ + Pt(acac)2 → Pt(acac)⁻ + acac (X = acac, acetylacetonato)", "ωB97M-V": 3.65, "PBE0-D3(BJ)": 3.69, "r²SCAN-D4": 3.7, "B2GP-PLYP-D3(BJ)": 3.85}], "agreement": {"margin": 0.05, "all methods": {"on_each_member's_sign": {"agree": 4, "disagree": 0}, "on_each_pair's_order": {"agree": 5, "disagree": 0, "too_close_to_tell": 1}}, "PBE0-D3(BJ) against ωB97M-V": {"on_each_member's_sign": {"agree": 4, "disagree": 0}, "on_each_pair's_order": {"agree": 5, "disagree": 0, "too_close_to_tell": 1}, "mean_difference": -0.005, "mean_absolute_difference_as_percent_of_the_mean_size": 1.5, "mean_absolute_difference_in_changes_between_members_as_percent_of_their_mean_size": 8.7}, "r²SCAN-D4 against ωB97M-V": {"on_each_member's_sign": {"agree": 4, "disagree": 0}, "on_each_pair's_order": {"agree": 5, "disagree": 0, "too_close_to_tell": 1}, "mean_difference": 0.0175, "mean_absolute_difference_as_percent_of_the_mean_size": 0.8, "mean_absolute_difference_in_changes_between_members_as_percent_of_their_mean_size": 4.1}, "B2GP-PLYP-D3(BJ) against ωB97M-V": {"on_each_member's_sign": {"agree": 4, "disagree": 0}, "on_each_pair's_order": {"agree": 5, "disagree": 0, "too_close_to_tell": 1}, "mean_difference": 0.035, "mean_absolute_difference_as_percent_of_the_mean_size": 3.5, "mean_absolute_difference_in_changes_between_members_as_percent_of_their_mean_size": 22.7}}}]}